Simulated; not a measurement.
{"defect": "Ga in place of As (an antisite)", "place": "5.1 Å into the In₀.₅Ga₀.₅As from interface 1, the upper (110) face of In₀.₅Ga₀.₅As under Al₂O₃", "stack": "Al₂O₃ on In₀.₅Ga₀.₅As(110)", "series": ["Ga on the As site of In₀.₅Ga₀.₅As in a stack of Al₂O₃ on In₀.₅Ga₀.₅As(110), by its depth at interface 1, the upper (110) face of In₀.₅Ga₀.₅As under Al₂O₃"], "model": "The clean cell has 262 atoms and is 11.8 × 12.5 Å in the plane. It repeats 18 Å of In₀.₅Ga₀.₅As and 12 Å of amorphous Al₂O₃, with no vacuum. The cell is a periodic stack of 18 Å of In₀.₅Ga₀.₅As(110), at its own r²SCAN lattice in the plane, and 12 Å of amorphous Al₂O₃, of about 3.2 g/cm³. The alloy is ordered, with In and Ga in alternate (110) planes, and Ga in the outer ones. The channel's two faces have 8 Ga–O, 4 As–Al, 2 Ga–H and 2 As–H bonds. The film has just enough oxygen to close every shell. The learned potentials NEP89 and PET-MAD melted the film and cooled it over about 110 ps, with restraints that kept the faces' chosen bonds, the layers and a small dipole, and kept it from crystallising. It was chosen from several such quenches for a clean gap and a weak field in the channel, in r²SCAN. r²SCAN made and undid 12 defects in it, to let it settle, and relaxed its atoms and its period. A real interface has many local structures, and this is only one model. Its faces' As was allowed to bond to the film's metal but not to O, which sets a large dipole. Six As and two Ga atoms there are threefold. In HSE06 the film's bands, and probably its defects' levels with them, lie 1.5 eV lower against the channel than on a cation-terminated (001) face, and the barrier for electrons is 1.2 eV in place of 2.8. Measured barriers are nearer the latter.", "method": "Plane-wave PAW DFT in our DFT code, with waves that fade out about a cutoff of 510 eV and end at 561, the one k-point (¼, ¼, ¼) and 0.01 eV of Gaussian smearing. The meta-GGA r²SCAN and the screened hybrid HSE06 each relaxed all the atoms, at a fixed lattice. The learned potential PET-MAD, which knows no charge, relaxed 46 starts near this site and proposed 10 forms. Rough neutral single points, and then the relaxed states' orbitals, suggested which charges could be stable with the Fermi level between about -0.2 and 1.2 eV on HSE06's scale below. No charge past ±4 was tried, nor past ±2 in a cell that differs from the clean one only by an O atom or an added H. r²SCAN relaxed the likeliest forms, and some that were built by rule, with the charge +4, +3, +2, +1, 0, −1 or −2. In each charge that it held, it also relaxed any new form among the lowest two that another learned potential found from those forms and 32 or more distortions. That search had two rounds, whose starts and forms are counted together, repeats included. The second had more and other distortions, and handed up to twice as many forms to r²SCAN. HSE06 relaxed the lowest of them and further starts, with the charge +2, +1, 0, −1 or −2. Each charge's lowest state was then solved again, in every functional, with a free spin and a search for lower electronic states. A charge counts only if it stays at the defect. Its periodic images are removed by this study's own solution of Komsa and Pasquarello's model, with a Gaussian charge and a fitted dipole between layers of calculated permittivity, lined up at the far atoms. As a check, HSE06 relaxed each state again in a cell of twice the area, without that search. A layer's band edges are calculated apart, in the same functional on a k-mesh, and lined up by the potential at its inner atoms. They are the bulk material's, and lack a thin layer's confinement, though a monolayer's are those of the lone sheet. A crystal's have r²SCAN's shift from spin–orbit coupling, which nothing else has, and a glass's lie in the tails of its bands. No energy has vibrations or temperature.", "known_errors": "Against 10 measured levels of dangling bonds at Si and SiC under SiO₂, HSE06 was 0.58 eV off on average (28% of the gap). That failed our check, as it did no better between like cases than predicting no change. On Si its +1/0 levels were on average 0.31 eV too low (28%), and its 0/−1 levels 0.13 eV too high (12%). On SiC those of a C adatom over a second-layer C, which may not be the measured centre, were 2.01 eV too high (62%). Against 46 measured levels of main-group defects in bulk crystals, placed in the middle of such stacks' channels, HSE06 gave a value for 43, and was 0.13 eV off on average (7% of the gap). That missed our marks, but beat predicting no change between like cases. Against 24 measured levels of transition metals placed likewise, HSE06 was 0.18 eV off on average (13% of the gap). That passed our check. Against 9 measured levels in insulators, which are less surely assigned, HSE06 gave a value for 7, and was 0.54 eV off on average (8% of the insulator's calculated gap), mostly too low. That missed our marks, but beat predicting no change between like cases. Against 36 measured valence offsets at insulators, HSE06 was 0.73 eV off on average (36% of their size), mostly too low. That missed our marks, but beat predicting no change between like cases. HSE06's isotropic hyperfine couplings were a median of 22% from 9 measured ones. That missed our marks, but beat predicting no change between like cases. This stack's HSE06 barrier for holes from In₀.₅Ga₀.₅As into amorphous Al₂O₃, as a mean over its interfaces, is 1.04 eV (39%) over one laboratory's measurement. This stack's HSE06 barrier for electrons from the valence edge of In₀.₅Ga₀.₅As into amorphous Al₂O₃, as a mean over its interfaces, is 1.63 eV (48%) under the median of 2 laboratories' measurements. A 4×4 k-mesh moved r²SCAN's formation energies of seven defects by up to 0.03 eV (about 1%) in a stack on Si that is 12 Å wide, and a Si vacancy's by 0.18 eV (about 5%) in one of 11 Å. The search for forms had one round unless the method says two, and it can miss a lower one, above all in a glass. After one round, a harder search put some charge over 0.1 eV lower in r²SCAN in 18 of 70 random defects, by 0.55 eV on average (19% of those formation energies) and up to 1.3. After two, a third round did so in 8 of 50 others, by 0.47 eV on average (23% of those formation energies) and up to 1.0. A state with fewer than two unpaired electrons had our DFT code's light search for lower electronic states, and its standard one lowered none of 180 such states. In 139 defects, VASP's r²SCAN levels on the same structures differed by 0.02 eV on average (0.8% of the first layer's HSE06 gap).", "notes": ["At a level outside the gap of In₀.₅Ga₀.₅As, one of the two charges would in time give its carrier to those bands. It stays at the defect here, since this thin cell's gap is wider or its own atoms hold it."], "conventions": "Edges, levels and orbitals count from each functional's own valence edge of In₀.₅Ga₀.₅As, where that layer comes nearest to the defect. A formation energy has the Fermi level there, and exchanges atoms with α-Ga and grey As. A solid element has its r²SCAN structure, with rVV10 for As, a dense k-mesh, and no spin unless it's Cr, Mn, Fe, Co or Ni. A hybrid's energy for a metal is a doubtful zero, as the program often warned there of an unstable state, and its search lowered Co and Ni by 0.1 to 0.3 eV an atom. Atoms keep their numbers in the clean stack. The near atoms' places count from the defect's centre, with z across the layers. Each is at its periodic image nearest that, so a bond may cross the cell's edge. An IAO charge is an atom's charge in our DFT code's intrinsic atomic orbitals. A distortion includes any shift of whole layers against each other, which so small a cell can exaggerate.", "the_site_in_the_clean_stack_in_HSE06": {"atoms": [{"atom": "As77", "bonds_angstrom": ["Ga 2.482", "Ga 2.489", "In 2.610", "In 2.629"], "bond_angles_degrees": [104.7, 108.0, 108.2, 110.4, 110.8, 114.3], "iao_charge": -0.17}]}, "band_edges_eV": {"HSE06": {"In₀.₅Ga₀.₅As": {"valence": 0.0, "conduction": 0.52}, "amorphous Al₂O₃": {"valence": -4.05, "conduction": 1.38}}, "HISS": {"In₀.₅Ga₀.₅As": {"valence": 0.0, "conduction": 0.84}, "amorphous Al₂O₃": {"valence": -4.64, "conduction": 1.86}}, "TASK": {"In₀.₅Ga₀.₅As": {"valence": 0.0, "conduction": 0.83}, "amorphous Al₂O₃": {"valence": -3.72, "conduction": 2.4}}, "r²SCAN": {"In₀.₅Ga₀.₅As": {"valence": 0.0, "conduction": 0.19}, "amorphous Al₂O₃": {"valence": -3.43, "conduction": 0.94}}, "G₀W₀ from HSE06, in the bulk crystal, on HSE06's scale, with no like correction to the defect's levels": {"known_error": "G₀W₀'s edges aren't shown to be better than the hybrids'. It has no vertex terms or vibrations, its gap of Si is 1.41 eV, or 26% over the 1.12 measured at room temperature, and a start from r²SCAN made seven crystals' gaps 6 to 15% narrower.", "In₀.₅Ga₀.₅As": {"valence": -0.53, "conduction": 0.14}}}, "lowest held charges as the Fermi level rises through the gap of In₀.₅Ga₀.₅As": {"HSE06": ["0", "−1"], "HISS": ["+1", "0", "−1", "−2"], "TASK": ["0", "−1", "−2"], "r²SCAN": ["0", "−1"]}, "charge_transition_levels": [{"charges": "+2/+1", "eV": {"HSE06": -0.27, "HISS": -0.21, "TASK": -0.51, "r²SCAN": -0.43}, "against In₀.₅Ga₀.₅As": {"under the valence edge": ["HSE06", "HISS", "TASK", "r²SCAN"]}, "in_HSE06": {"both_charges_can_be_the_lowest": true, "mass_weighted_distortion_angstrom_root_u": 4.5, "note": "The two charges differ in their bonds, so the distortion and any relaxation energy include that rebonding, which may have a barrier.", "from the edges of In₀.₅Ga₀.₅As, eV": {"over_valence": -0.27, "under_conduction": 0.79}, "from the edges of amorphous Al₂O₃, eV": {"over_valence": 3.78, "under_conduction": 1.66}, "at the fixed atoms of charge +2": {"vertical_level_eV": 0.06, "relaxation_energy_eV": 0.33}, "eV in a cell of twice the area": -0.28}}, {"charges": "+1/0", "eV": {"HSE06": -0.1, "HISS": 0.02, "TASK": -0.24, "r²SCAN": -0.17}, "against In₀.₅Ga₀.₅As": {"under the valence edge": ["HSE06", "TASK", "r²SCAN"], "in the gap": ["HISS"]}, "in_HSE06": {"both_charges_can_be_the_lowest": true, "mass_weighted_distortion_angstrom_root_u": 9.8, "that without the shift of the whole In₀.₅Ga₀.₅As against the rest": 7.9, "note": "The two charges differ in their bonds, so the distortion and any relaxation energy include that rebonding, which may have a barrier.", "note_on_the_distortion": "Its largest move is H110's, about 8 Å from the defect, and may be a rearrangement of the stack's own. The atoms within 5 Å of the defect give 5.1 Å√u.", "from the edges of In₀.₅Ga₀.₅As, eV": {"over_valence": -0.1, "under_conduction": 0.62}, "from the edges of amorphous Al₂O₃, eV": {"over_valence": 3.96, "under_conduction": 1.48}, "at the fixed atoms of charge +1": {"vertical_level_eV": 0.23, "relaxation_energy_eV": 0.33}, "eV in a cell of twice the area": -0.17}}, {"charges": "0/−1", "eV": {"HSE06": 0.3, "HISS": 0.36, "TASK": 0.18, "r²SCAN": 0.1}, "against In₀.₅Ga₀.₅As": {"in the gap": ["HSE06", "HISS", "TASK", "r²SCAN"]}, "in_HSE06": {"both_charges_can_be_the_lowest": true, "mass_weighted_distortion_angstrom_root_u": 4.7, "from the edges of In₀.₅Ga₀.₅As, eV": {"over_valence": 0.3, "under_conduction": 0.22}, "from the edges of amorphous Al₂O₃, eV": {"over_valence": 4.35, "under_conduction": 1.09}, "at the fixed atoms of charge −1": {"vertical_level_eV": 0.06, "relaxation_energy_eV": 0.23}, "eV in a cell of twice the area": 0.29}}, {"charges": "−1/−2", "eV": {"HSE06": 0.58, "HISS": 0.73, "TASK": 0.6, "r²SCAN": 0.4}, "against In₀.₅Ga₀.₅As": {"over the conduction edge": ["HSE06", "r²SCAN"], "in the gap": ["HISS", "TASK"]}, "in_HSE06": {"both_charges_can_be_the_lowest": true, "mass_weighted_distortion_angstrom_root_u": 3.8, "from the edges of In₀.₅Ga₀.₅As, eV": {"over_valence": 0.58, "under_conduction": -0.06}, "from the edges of amorphous Al₂O₃, eV": {"over_valence": 4.63, "under_conduction": 0.8}, "at the fixed atoms of charge −1": {"vertical_level_eV": 0.84, "relaxation_energy_eV": 0.26}, "eV in a cell of twice the area": 0.6}}], "U = E(q+1) + E(q−1) − 2E(q), in eV, by q": {"+1": {"HSE06": 0.17, "HISS": 0.24, "TASK": 0.27, "r²SCAN": 0.26}, "0": {"HSE06": 0.4, "HISS": 0.34, "TASK": 0.42, "r²SCAN": 0.27}, "−1": {"HSE06": 0.28, "HISS": 0.37, "TASK": 0.42, "r²SCAN": 0.3}}, "charge_states": [{"charge": "+2", "formation_energy_eV": {"HSE06": 2.73, "HISS": 2.8, "r²SCAN": 2.88}, "in_HSE06": {"net_spin_moment_mu_B": 0, "atoms": [{"atom": "Ga263", "bonds_angstrom": {"Ga75": 2.468, "Ga76": 2.477}, "bond_angles_degrees": [135.1], "iao_charge": 0.09}], "new_bonds_angstrom": {"Ga75–Ga263": 2.47, "Ga76–Ga263": 2.48, "Ga104–O193": 2.15}, "largest_move_of_a_host_atom_angstrom": {"within 5 Å": 0.39, "beyond": 0.26}, "localised_orbitals": [{"eV": 0.04, "spin": "both", "filling": 0.0, "share_on_the_near_atoms": 0.65, "largest_shares": {"Ga263": 0.24, "In85": 0.1, "In66": 0.07, "As105": 0.04}}, {"eV": 0.33, "spin": "both", "filling": 0.0, "share_on_the_near_atoms": 0.7, "largest_shares": {"Ga263": 0.27, "In66": 0.13, "In85": 0.09, "As49": 0.06}}], "included_correction_for_periodic_images_eV": 0.18, "near_atoms_angstrom": {"Ga263": [0.23, 0.07, 0.14], "Ga76": [1.18, -2.21, 0.33], "Ga75": [1.17, 2.34, -0.04], "In66": [-2.02, 0.14, -2.23], "In85": [-1.92, 0.02, 2.44], "As62": [2.48, -1.95, -1.83], "As86": [2.46, 2.12, 2.1], "As65": [2.59, 2.21, -2.03], "As49": [-0.14, 0.12, -4.0], "As87": [2.6, -2.06, 2.38], "As73": [-0.18, -4.2, 0.14], "As74": [-0.18, 4.34, 0.08], "As68": [-3.39, -2.02, -1.9], "As97": [-0.35, 0.23, 4.47], "As92": [-3.33, 2.18, 2.17], "In72": [4.14, 0.1, -1.92], "Ga101": [0.74, 2.44, 3.86]}}, "change of HSE06's formation energy in a cell of twice the area, eV": 0.03, "higher_forms_without_the_electronic_search": {"HSE06": [{"eV_higher": 0.11, "net_spin_moment_mu_B": 0, "new_bonds_angstrom": {"In66–Ga263": 2.64, "Ga76–Ga263": 2.44, "In85–Ga263": 3.0, "Ga104–O193": 2.15}}], "r²SCAN": [{"eV_higher": 0.2, "net_spin_moment_mu_B": 0, "new_bonds_angstrom": {"In66–Ga263": 2.62, "Ga76–Ga263": 2.43, "In85–Ga263": 2.82}}]}}, {"charge": "+1", "formation_energy_eV": {"HSE06": 2.46, "HISS": 2.59, "r²SCAN": 2.45}, "in_HSE06": {"net_spin_moment_mu_B": 1, "atoms": [{"atom": "Ga263", "bonds_angstrom": {"Ga76": 2.462, "Ga75": 2.463, "In66": 2.752}, "bond_angles_degrees": [107.9, 116.3, 126.4], "iao_charge": -0.07}], "new_bonds_angstrom": {"In66–Ga263": 2.75, "Ga75–Ga263": 2.46, "Ga76–Ga263": 2.46}, "largest_move_of_a_host_atom_angstrom": {"within 5 Å": 0.28, "beyond": 0.21}, "hirshfeld_spins": {"Ga263": 0.24, "In66": 0.18, "As49": 0.06, "Ga75": 0.05}, "hyperfine_couplings_MHz": [{"atom": "In66", "isotope": "In-115", "isotropic": 368.1, "principal_values": [277.3, 278.6, 548.6]}, {"atom": "Ga263", "isotope": "Ga-69", "isotropic": -72.0, "principal_values": [-156.9, -149.0, 90.0]}, {"atom": "Ga75", "isotope": "Ga-69", "isotropic": 69.5, "principal_values": [51.6, 54.4, 102.5]}, {"atom": "As86", "isotope": "As-75", "isotropic": 65.1, "principal_values": [47.3, 49.1, 98.9]}], "localised_orbitals": [{"eV": 0.2, "spin": "down", "filling": 0.0, "share_on_the_near_atoms": 0.71, "largest_shares": {"Ga263": 0.22, "In66": 0.14, "Ga75": 0.05, "As86": 0.04}}, {"eV": 0.42, "spin": "up", "filling": 0.0, "share_on_the_near_atoms": 0.67, "largest_shares": {"Ga263": 0.23, "In85": 0.19, "As97": 0.05, "As93": 0.04}}, {"eV": 0.51, "spin": "down", "filling": 0.0, "share_on_the_near_atoms": 0.68, "largest_shares": {"Ga263": 0.23, "In85": 0.19, "As97": 0.05, "As49": 0.04}}], "included_correction_for_periodic_images_eV": 0.04, "near_atoms_angstrom": {"Ga263": [0.06, 0.05, -0.03], "Ga76": [1.13, -2.13, 0.36], "Ga75": [1.16, 2.25, 0.01], "In66": [-1.9, 0.12, -1.96], "In85": [-1.92, 0.01, 2.42], "As62": [2.45, -1.95, -1.83], "As86": [2.47, 2.15, 2.13], "As65": [2.57, 2.2, -2.01], "As49": [-0.21, 0.11, -3.99], "As87": [2.59, -2.06, 2.39], "As73": [-0.17, -4.18, 0.13], "As74": [-0.16, 4.3, 0.07], "As68": [-3.41, -1.99, -1.92], "As97": [-0.36, 0.23, 4.48], "As92": [-3.33, 2.18, 2.15], "In72": [4.11, 0.09, -1.92], "Ga101": [0.74, 2.45, 3.86]}}, "change of HSE06's formation energy in a cell of twice the area, eV": 0.02}, {"charge": "0", "formation_energy_eV": {"HSE06": 2.36, "HISS": 2.61, "r²SCAN": 2.28}, "in_HSE06": {"net_spin_moment_mu_B": 0, "atoms": [{"atom": "Ga263", "bonds_angstrom": {"Ga75": 2.413, "Ga76": 2.431, "In66": 2.602, "In85": 3.01}, "bond_angles_degrees": [91.7, 98.7, 109.3, 111.6, 117.9, 121.4], "iao_charge": -0.19}], "new_bonds_angstrom": {"In66–Ga263": 2.6, "Ga75–Ga263": 2.41, "Ga76–Ga263": 2.43, "In85–Ga263": 3.01, "H110–Al204": 1.9}, "largest_move_of_a_host_atom_angstrom": {"within 5 Å": 0.32, "beyond": 1.12}, "localised_orbitals": [{"eV": 0.64, "spin": "both", "filling": 0.0, "share_on_the_near_atoms": 0.68, "largest_shares": {"Ga263": 0.22, "In85": 0.19, "As97": 0.06, "As49": 0.04}}], "included_correction_for_periodic_images_eV": 0.0, "near_atoms_angstrom": {"Ga263": [0.0, 0.0, 0.0], "Ga75": [1.2, 2.09, 0.04], "Ga76": [1.13, -2.12, 0.39], "In66": [-1.94, 0.04, -1.73], "In85": [-1.93, -0.08, 2.3], "As62": [2.42, -2.02, -1.83], "As65": [2.56, 2.14, -2.02], "As86": [2.5, 2.1, 2.15], "As49": [-0.31, 0.05, -3.91], "As87": [2.61, -2.14, 2.41], "As74": [-0.15, 4.17, 0.05], "As73": [-0.16, -4.21, 0.15], "As97": [-0.39, 0.12, 4.42], "As68": [-3.48, -2.07, -1.92], "In72": [4.06, 0.01, -1.93], "As92": [-3.43, 2.04, 2.09], "Ga101": [0.69, 2.33, 3.8]}}, "change of HSE06's formation energy in a cell of twice the area, eV": -0.05, "higher_forms_without_the_electronic_search": {"HSE06": [{"eV_higher": 0.12, "net_spin_moment_mu_B": 2, "new_bonds_angstrom": {"In66–Ga263": 2.74, "Ga75–Ga263": 2.45, "Ga76–Ga263": 2.46, "In85–Ga263": 2.72}}], "r²SCAN": [{"eV_higher": 0.02, "net_spin_moment_mu_B": 2, "new_bonds_angstrom": {"In66–Ga263": 2.71, "Ga75–Ga263": 2.43, "Ga76–Ga263": 2.44, "In85–Ga263": 2.68}}]}}, {"charge": "−1", "formation_energy_eV": {"HSE06": 2.66, "HISS": 2.97, "r²SCAN": 2.37}, "in_HSE06": {"net_spin_moment_mu_B": 1, "atoms": [{"atom": "Ga263", "bonds_angstrom": {"Ga75": 2.4, "Ga76": 2.415, "In66": 2.587, "In85": 2.692}, "bond_angles_degrees": [95.9, 103.9, 109.8, 110.7, 114.4, 119.3], "iao_charge": -0.33}], "new_bonds_angstrom": {"In66–Ga263": 2.59, "Ga75–Ga263": 2.4, "Ga76–Ga263": 2.41, "In85–Ga263": 2.69, "H110–Al204": 1.9}, "largest_move_of_a_host_atom_angstrom": {"within 5 Å": 0.29, "beyond": 1.12}, "hirshfeld_spins": {"Ga263": 0.23, "In85": 0.21, "As97": 0.07, "In66": 0.06}, "hyperfine_couplings_MHz": [{"atom": "In85", "isotope": "In-115", "isotropic": 1059.9, "principal_values": [957.5, 962.0, 1260.3]}, {"atom": "In66", "isotope": "In-115", "isotropic": 302.2, "principal_values": [275.6, 283.7, 347.5]}, {"atom": "Ga263", "isotope": "Ga-69", "isotropic": -7.3, "principal_values": [-82.5, -81.9, 142.5]}, {"atom": "As49", "isotope": "As-75", "isotropic": 76.8, "principal_values": [56.9, 58.5, 115.1]}], "localised_orbitals": [{"eV": 0.01, "spin": "up", "filling": 1.0, "share_on_the_near_atoms": 0.62, "largest_shares": {"Ga263": 0.17, "In66": 0.13, "As49": 0.05, "As86": 0.04}}, {"eV": 0.09, "spin": "up", "filling": 1.0, "share_on_the_near_atoms": 0.63, "largest_shares": {"Ga263": 0.16, "In85": 0.13, "As62": 0.05, "As105": 0.05}}, {"eV": 0.09, "spin": "down", "filling": 1.0, "share_on_the_near_atoms": 0.62, "largest_shares": {"Ga263": 0.17, "In66": 0.11, "Ga76": 0.04, "Ga75": 0.04}}, {"eV": 0.83, "spin": "down", "filling": 0.0, "share_on_the_near_atoms": 0.73, "largest_shares": {"Ga263": 0.21, "In85": 0.19, "As97": 0.06, "In66": 0.05}}], "included_correction_for_periodic_images_eV": 0.04, "near_atoms_angstrom": {"Ga263": [-0.09, 0.02, 0.09], "Ga76": [1.11, -2.07, 0.3], "Ga75": [1.14, 2.08, 0.03], "In66": [-1.9, 0.03, -1.76], "In85": [-1.81, -0.01, 2.16], "As62": [2.45, -2.06, -1.88], "As65": [2.53, 2.13, -2.01], "As86": [2.44, 2.11, 2.16], "As49": [-0.31, 0.05, -3.95], "As87": [2.55, -2.13, 2.38], "As74": [-0.18, 4.18, 0.06], "As73": [-0.18, -4.18, 0.15], "As68": [-3.48, -2.06, -1.93], "In72": [4.04, 0.0, -1.94], "As97": [-0.47, 0.12, 4.48], "Ga101": [0.64, 2.32, 3.84], "As92": [-3.46, 2.03, 2.11]}}, "change of HSE06's formation energy in a cell of twice the area, eV": -0.06}, {"charge": "−2", "formation_energy_eV": {"HSE06": 3.24, "HISS": 3.7, "r²SCAN": 2.77}, "in_HSE06": {"net_spin_moment_mu_B": 0, "atoms": [{"atom": "Ga263", "bonds_angstrom": {"Ga75": 2.383, "Ga76": 2.392, "In85": 2.531, "In66": 2.548}, "bond_angles_degrees": [102.4, 107.7, 107.7, 109.9, 111.2, 116.8], "iao_charge": -0.46}, {"atom": "Al234", "bonds_angstrom": {"O115": 1.764, "O113": 1.776, "O176": 1.878, "As97": 2.6}, "bond_angles_degrees": [83.8, 91.3, 102.5, 110.3, 125.6, 129.8], "iao_charge": 1.12, "iao_charge_in_the_clean_stack": 1.15}, {"atom": "O245", "bonds_angstrom": {"Al258": 1.719, "Al222": 1.748}, "bond_angles_degrees": [117.3], "iao_charge": -0.92, "iao_charge_in_the_clean_stack": -0.89}], "new_bonds_angstrom": {"In66–Ga263": 2.55, "Ga75–Ga263": 2.38, "Ga76–Ga263": 2.39, "In85–Ga263": 2.53, "H110–Al204": 1.9}, "broken_bonds_angstrom": {"Al234–O245": 2.59}, "largest_move_of_a_host_atom_angstrom": {"within 5 Å": 0.3, "beyond": 1.11}, "localised_orbitals": [{"eV": 0.33, "spin": "both", "filling": 1.0, "share_on_the_near_atoms": 0.66, "largest_shares": {"Ga263": 0.18, "In66": 0.15, "As86": 0.05, "Ga75": 0.04}}, {"eV": 0.41, "spin": "both", "filling": 1.0, "share_on_the_near_atoms": 0.69, "largest_shares": {"Ga263": 0.18, "In85": 0.16, "As62": 0.05, "As93": 0.05}}], "included_correction_for_periodic_images_eV": 0.16, "near_atoms_angstrom": {"Ga263": [-0.16, 0.03, 0.15], "Ga76": [1.08, -2.02, 0.2], "Ga75": [1.1, 2.05, 0.01], "In66": [-1.8, 0.0, -1.8], "In85": [-1.7, 0.05, 2.16], "As62": [2.47, -2.08, -1.93], "As86": [2.4, 2.11, 2.15], "As65": [2.53, 2.13, -2.02], "As87": [2.49, -2.13, 2.35], "As49": [-0.3, 0.04, -4.03], "As73": [-0.19, -4.17, 0.14], "As74": [-0.2, 4.17, 0.07], "As68": [-3.47, -2.04, -1.94], "In72": [4.04, 0.0, -1.95], "Ga101": [0.61, 2.31, 3.85], "As92": [-3.47, 2.01, 2.14], "As97": [-0.5, 0.13, 4.57], "O113": [-3.15, -1.29, 5.62], "Al234": [-2.56, 0.3, 6.14], "O115": [-3.85, 1.5, 6.02], "O245": [-1.13, 1.78, 7.71], "O176": [-2.82, -0.4, 7.87], "Al222": [-0.22, 0.66, 8.7], "Al258": [-1.06, 3.45, 8.14]}}, "change of HSE06's formation energy in a cell of twice the area, eV": -0.04}], "charges_tried_and_not_held": {"r²SCAN": {"+4": "a hole lay in the stack's own filled states, wholly or in part", "+3": "a hole lay in the stack's own filled states, wholly or in part"}}, "agreement_of_the_functionals": {"formation_energies_of_one_sign": "5 of 5"}, "levels_in_a_second_code_eV": {"about": "Single points in VASP 6.6.1, at 600 eV in r²SCAN and 450 eV in HSE06, on the same structures, in the lowest of the spins tried and with no test of where the charge lies, with the same correction, and lined up with our DFT code's band edges by the middle of the clean cell's gap.", "r²SCAN": {"+2/+1": -0.43, "+1/0": -0.17, "0/−1": 0.1, "−1/−2": 0.41}}, "run_times": ["r²SCAN relaxation in our DFT code (262 atoms): 150 s on 16 vCPUs (AMD EPYC).", "search of the defect's forms with the learned potential PET-MAD, 2 runs (262 atoms): 178 to 242 s each on 16 vCPUs (AMD EPYC).", "r²SCAN single point with a search for lower states in our DFT code (262 atoms): 126 s on 32 vCPUs (AMD EPYC).", "r²SCAN rough single points on the proposed forms in our DFT code, 4 runs (262 atoms): 70 to 248 s each on 16 vCPUs (AMD EPYC 9755, Intel Xeon).", "r²SCAN relaxation in our DFT code, 33 runs (262 atoms): 15 to 52 s each on one H100.", "relaxations with a learned potential, and not DFT, 10 runs (262 atoms): 4 to 13 s each on one shared H100.", "r²SCAN single point with a search for lower states in our DFT code, 5 runs (262 atoms): 16 to 23 s each on one H100.", "HSE06 relaxation in our DFT code, 2 runs (262 to 524 atoms): 30 to 64 s each on one H200.", "HSE06 single point with a search for lower states in our DFT code (262 atoms): 59 s on one H200.", "HSE06 relaxation in our DFT code, 12 runs (262 to 524 atoms): 25 to 185 s each on one H100.", "HSE06 single point with a search for lower states in our DFT code, 11 runs (262 atoms): 54 to 217 s each on one H100.", "HISS single point with a search for lower states in our DFT code, 6 runs (262 atoms): 70 to 100 s each on one H100.", "TASK single point with a search for lower states in our DFT code, 5 runs (262 atoms): 17 to 25 s each on one H100.", "TASK single point with a search for lower states in our DFT code (262 atoms): 118 s on 32 vCPUs (AMD EPYC)."]}